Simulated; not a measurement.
{"formula": "EuAu3(CN)6·3H2O", "space_group": "P6_3/mcm", "property": "Mössbauer parameters", "of": {"nucleus": "197Au"}, "method": {"name": "r²SCAN+rVV10", "program": "dft", "known_error": "Those of linear gold(I) were 11 to 38% too small, and those of square-planar gold(III) up to 1.9 mm/s off, most of all where the measured one is near zero. These runs use the DFT code's usual PAW data, as the ground state did."}, "notes": ["The hyperfine field rests on the calculated magnetic order, leaves out its orbital and dipolar parts, which can be as large, and isn't given as a value. It has hardly been tested at this nucleus, and may be several times off.", "Spin–orbit coupling is left out, which can move the gradients at and beside Eu and Au. In our tests it moved some heavy elements' by next to nothing, and Bi's in Bi₂Se₃ by over half.", "The gradients are those of the magnetic state, whose order, uneven filling of the orbitals or slight distortion can give a site a gradient or an asymmetry that the structure's symmetry forbids.", "The line was fitted to shifts from −1.47 to +2.45 mm/s, so one outside that range may be further off.", "The remaining notes are on the crystal's structure and ground state.", "r²SCAN can make the volume of a compound of divalent Eu 5% too small. It also binds trivalent Eu too weakly, by about 0.6 eV for each Eu atom beyond its usual error, in our test against measurement."], "caution": "The crystal's structure or ground state is in some doubt; see the notes after the results.", "values": {"sites": {"Au": {"isomer_shift_mm_per_s": null, "quadrupole_splitting_mm_per_s": -8.52, "Vzz_1e21_V_per_m2": -80.2, "asymmetry": 0.11, "Vzz_axis": "towards a neighbouring C", "contact_hyperfine_field_T": null}}}, "structure": {"cell": {"a": 6.277, "c": 19.092}, "sites": [["Eu", "2a", 0, 0, 0.25], ["Au", "6f", 0.5, 0, 0], ["C", "12k", 0.361, 0, 0.0932], ["O", "6g", 0.6173, 0, 0.25], ["N", "12k", 0.2767, 0, 0.1473], ["H", "12k", 0.4755, 0, 0.7093]], "relaxed_in": "r²SCAN+rVV10", "starting_structure": "a measured one from the Crystallography Open Database"}, "ground_state": {"method": "r²SCAN+rVV10", "program": "dft", "energy_above_hull_meV_per_atom": 274, "magnetic_order": "ferromagnetic", "kind_of_order_is_decided_in_this_method": false}, "notes_on_the_results": {"notes": ["The parameters are for atoms at rest. Velocities are for the γ ray of 77.3 keV. The splitting has the sign of eQVzz, for the ground level's tabulated quadrupole moment Q of +547 mb (Stone, IAEA, INDC(NDS)-0833, 2021).", "At Au the isomer shift comes out as +3.52 mm/s.", "At Au the calculation gives a contact hyperfine field of −5.5 to −3.6 T, counted as positive along the crystal's net spin moment.", "By Löwdin's projections in the DFT code, Au's d orbitals hold 9.46 electrons, and dxy + dx²−y² − (dxz + dyz)/2 − dz² is +0.39, with z along the axis of Vzz. These counts move charge from anions to cations, so they compare only between sites with like neighbours, and to about 0.03 electron. A positive imbalance makes Vzz more positive, but uneven p orbitals, which aren't counted, often outweigh it.", "The isomer shift is against a source in Pt, from the density at the nucleus by a straight line that is fitted to the measured shifts of 12 sites. It misses those by nearly a fifth of their range, so the shift isn't given as a value.", "The remaining notes are on the crystal's structure and ground state.", "Its volume ends 7% smaller than in the measured structure from which it began.", "Its Eu has a moment of about 6 μB, which marks it as trivalent, or nearly so. The real trivalent ion has no moment in its ground state, since its orbital moment, which is left out here, cancels its spin. r²SCAN+rVV10 also puts its one empty majority-spin 4f level at or just above the Fermi level, which closes any real gap or makes it far too narrow.", "The magnetic order is undecided, since the lowest states are too close to rank with confidence.", "A distortion to a lower symmetry shifts atoms by up to 0.02 Å, which is averaged out in the structure that is given.", "The ground state's Fermi level lies about 0.2 eV below a gap of about 1.7 eV, with 2 holes between them for every 50 atoms. A functional without exact exchange, or a high symmetry, can spread out a carrier that the real crystal traps. r²SCAN puts europium's filled 4f states too high, which often closes a gap, and then makes its magnetic order unreliable. In that functional the crystal's electrons nearly fill whole bands, so the real one may well be a semiconductor.", "r²SCAN+rVV10 can choose the wrong magnetic order in a metal."]}, "run_times": {"this_property": ["r²SCAN+rVV10 single point with electric field gradients (100 atoms, 84 k-points, spin-polarised): 7.7 min on 16 vCPUs (Intel Xeon).", "r²SCAN+rVV10 single point with electric field gradients on a coarser k-mesh as a check (100 atoms, 48 k-points, spin-polarised): 4.1 min on 16 vCPUs (Intel Xeon).", "r²SCAN+rVV10 single point (100 atoms, 72 k-points, spin-polarised): 12 min on 16 vCPUs (AMD EPYC).", "Together these used 6.4 vCPU-hours."]}}